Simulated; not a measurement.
{"formula": "La3BeAlS7", "space_group": "P6_3", "property": "relaxed structure and formation energy", "method": {"name": "r²SCAN", "program": "dft", "known_error": "On compounds other than oxides and halides in our tests, it missed measured formation enthalpies by 0.06 eV per atom and volumes by 1.6% on average. Its competing phases and elements may have used one too. Put on one zero, their energies agreed within 0.13 meV per atom in nine of ten, but about one magnetic run in fifty ended in another state."}, "notes": ["A learned potential took the relaxation's first steps, and DFT finished it. No distortion of lower symmetry was looked for, except any that an order of spins or orbitals brings, so the crystal may be unstable against one.", "The hull is built from a list of measured and predicted phases of these elements, in the same method. Most of those were relaxed by a learned potential and then loosely by DFT, which in a few left the potential's cell as it was.", "A label such as S1 counts that element's sites, in the structure's order.", "The relaxed crystal is itself among the listed phases, one from the Materials Project.", "The gap in r²SCAN is typically 20 to 30% too narrow, by our tests."], "structure": {"cell": {"a": 10.198, "c": 5.989}, "sites": [["La", "6c", 0.1411, 0.3916, 0], ["Be", "2b", "1/3", "2/3", 0.4126], ["Al", "2a", 0, 0, 0.2956], ["S", "2b", "1/3", "2/3", 0.7633], ["S", "6c", 0.0785, 0.2153, 0.5527], ["S", "6c", 0.1125, 0.5925, 0.2845]], "relaxed_in": "r²SCAN", "before_relaxation": {"source": "a calculated one from the Materials Project", "space_group": "P6_3", "cell": {"a": 10.217, "c": 5.935}, "sites": [["La", "6c", 0.1376, 0.3907, 0], ["Be", "2b", "1/3", "2/3", 0.4127], ["Al", "2a", 0, 0, 0.2606], ["S", "2b", "1/3", "2/3", 0.7663], ["S", "6c", 0.0756, 0.2168, 0.5169], ["S", "6c", 0.113, 0.5933, 0.2846]]}}, "values": {"formation_energy_eV_per_atom": -2.0, "energy_above_hull_meV_per_atom": 66, "cohesive_energy_eV_per_atom": 5.32, "band_gap_eV": 2.53, "gap_is_direct": false, "least_direct_gap_eV": 2.77, "density_g_per_cm3": 4.17, "volume_Å3_per_atom": 22.47, "magnetic_order": "none", "dimensions_of_bonding": 3, "is_polar": true, "nearest_neighbours_Å": {"Be–S": 2.1, "Al–S": 2.41, "La–S": 2.79}, "neighbours": {"La": "8 S (7 at 2.79 to 3.11 and 1 at 3.67 Å) and 1 Be at 3.51 Å", "Be": "4 S (1 at 2.10 and 3 at 2.13 Å) [BeS₄ tetrahedron]", "Al": "6 S (3 at 2.41 and 3 at 2.46 Å) [AlS₆ octahedron, angles 85 to 94°]", "S1": "1 Be at 2.10 Å and 3 La at 2.87 Å", "S2": "2 Al at 2.41 and 2.46 Å (76° apart) and 4 La (3 at 3.05 to 3.11 and 1 at 3.67 Å)", "S3": "1 Be at 2.13 Å and 3 La (1 at 2.79, 1 at 2.91 and 1 at 2.97 Å)"}, "shortest_distances_of_other_pairs_Å": {"Al–Al": 2.99, "La–Al": 3.71}, "lowest_mixture_of_other_formulas": [{"formula": "La9Al5S21", "space_group": "R3", "share_of_atoms": 0.583, "formation_energy_eV_per_atom": -2.112, "structure_is_from": "the Materials Project"}, {"formula": "La2S3", "space_group": "Pnma", "share_of_atoms": 0.25, "formation_energy_eV_per_atom": -2.517, "structure_is_from": "the Materials Project"}, {"formula": "BeS", "space_group": "F-43m", "share_of_atoms": 0.167, "formation_energy_eV_per_atom": -1.222, "structure_is_from": "the Materials Project"}], "energy_above_that_mixture_meV_per_atom": 65}, "notes_on_the_results": {"notes": ["Through its 8 S, La shares faces with 2 La and 2 Al, edges with 4 La and 1 Be, and corners with 6 La, 2 Be and 2 Al. Through its 4 S, Be shares edges with 3 La, and corners with 6 La. Through its 6 S, Al shares faces with 6 La and 2 Al, and corners with 6 La.", "The formation energy is relative to double hcp La, hcp Be, fcc Al and orthorhombic S₈.", "The crystal lies 66 meV per atom above another structure of this formula, one from the Materials Project in space group P6_3 too but with its atoms arranged differently. That structure has a formation energy of −2.066 eV per atom and 23.2 Å³ per atom, and is listed with 24 atoms in its primitive cell. On its own mesh of k-points, that structure's gap is 3.2 eV in r²SCAN.", "No moments survive from a start with parallel spins.", "The band gap is indirect, from Γ to K. The least direct gap lies at a point near k = (0.25, 0.25, 0). Here k is in the reciprocal axes of the conventional cell."]}, "run_times": {"relaxation_and_ground_state": ["r²SCAN single point, 2 runs (24 atoms): 54 s (36 k-points, spin-polarised) and 62 s (112 k-points) on 4 vCPUs (Intel Xeon Platinum 8488C).", "r²SCAN relaxation (24 atoms, 36 k-points, 6 steps): 2.0 min on 4 vCPUs (Intel Xeon Platinum 8259CL).", "r²SCAN single point with band energies (24 atoms, 36 k-points, bands at 36 k-points): 3 s on one H100 GPU.", "r²SCAN single point with band energies, 2 runs (24 atoms, 36 k-points): 38 s (bands at 19 k-points) and 2.3 min (bands at 14 k-points) on 4 vCPUs (AMD EPYC).", "Together these used 28 vCPU-minutes and 3 s of an H100."]}}